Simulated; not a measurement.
{"formula": "EuPt4In", "space_group": "F-43m", "property": "Mössbauer parameters", "of": {"nucleus": "151Eu"}, "method": {"name": "r²SCAN", "program": "dft", "known_error": "In our tests its isomer shifts missed 26 measured ones by 1.3 mm/s on average, of a range of 14."}, "notes": ["The parameters are for atoms at rest. Velocities are for the γ ray of 21.54 keV.", "The isomer shift is against EuF₃, from the density at the nucleus by a straight line that is fitted to the measured shifts of 26 sites. It spreads the shifts of Eu(II) about half as widely again as they are measured. For Eu(III) it has held only in oxides and a fluoride. Beside Cl and Br, r²SCAN left that ion partly divalent, and its shift 4 mm/s too low.", "In a metal, Eu that is really trivalent or of intermediate valence can come out too nearly divalent, with a shift that is several mm/s too low.", "The values leave out spin–orbit coupling.", "The remaining notes are on the crystal's structure and ground state.", "r²SCAN puts Eu's filled 4f levels too high, which narrows the gap of a compound of divalent Eu or closes it, and its volume can be 5% too small. It also binds trivalent Eu too weakly, by about 0.6 eV for each Eu atom beyond its usual error, in our test against measurement.", "r²SCAN can choose the wrong magnetic order in a metal."], "caution": "The crystal's structure or ground state is in some doubt; see the notes after the results.", "values": {"sites": {"Eu": {"isomer_shift_mm_per_s": -6.6, "quadrupole_coupling_mm_per_s": 0}}}, "structure": {"cell": {"a": 7.64}, "sites": [["Eu", "4a", 0, 0, 0], ["Pt", "16e", 0.6244, 0.6244, 0.6244], ["In", "4c", 0.25, 0.25, 0.25]], "relaxed_in": "r²SCAN", "starting_structure": "a calculated one from the Materials Project"}, "ground_state": {"method": "r²SCAN", "program": "dft", "energy_above_hull_meV_per_atom": 13, "magnetic_order": "ferromagnetic"}, "notes_on_the_results": {"notes": ["No hyperfine field is given, since in our tests at Eu and Gd its contact part was 3 to 8 times the whole measured field.", "The remaining notes are on the crystal's structure and ground state.", "Spin–orbit coupling takes the ground state's density of states at the Fermi level from 0.58 to 0.85 per eV per atom. So large a change may come from a sharp peak, and is then unreliable."]}, "run_times": {"this_property": ["r²SCAN single point with electric field gradients (6 atoms, 15×15×15 k-mesh, spin-polarised): 35 s on 16 vCPUs (AMD EPYC).", "r²SCAN single point with electric field gradients (6 atoms, 12×12×12 k-mesh, spin-polarised): 75 s on 4 vCPUs (AMD EPYC).", "Together these used 14 vCPU-minutes."]}}